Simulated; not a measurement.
{"formula": "Sr4Hf2.714Ti0.286O10", "space_group": "I4/mmm", "property": "random alloy", "of": {"alloy": "Sr4(Hf1-xTix)3O10", "x": 0.095}, "method": {"name": "r²SCAN on a special quasirandom cell of 119 atoms, at 0 K and without the entropy of mixing; the gap is HSE06's without spin–orbit coupling, self-consistent on one k-point, plus what a dense mesh adds in the end members, and with degenerate band edges averaged", "program": "The DFT code, and icet 4.0 for the arrangement"}, "notes": ["The gap with spin–orbit coupling is HSE06's, less the 0.02 eV that the coupling takes from the end members' gaps in r²SCAN, in proportion.", "In our tests two codes' mixing energies differed by up to 1.3 meV per atom, which here would be 0.09 eV in the interaction parameter.", "The cell holds only 2 Ti atoms, so it is a rough stand-in for a random alloy, above all for the bowing.", "The distances are means over each shared site's 6 nearest atoms.", "Ti could take 2 kinds of site, and which it prefers wasn't sought.", "The formation energy is relative to fcc Sr (ferromagnetic in r²SCAN, unlike the real metal; the moments lower that metal by about 8 meV per Sr atom), hcp Hf, ω-Ti (lower in r²SCAN than its usual form) and O₂ molecules.", "Coordinates of k are in the reciprocal axes of the conventional cell."], "structure": {"cell": {"a": 4.09, "c": 28.855}, "sites": [["Sr", "4e", 0, 0, 0.2953], ["Sr", "4e", 0, 0, 0.4305], [{"Hf": 0.905, "Ti": 0.095}, "2a", 0, 0, 0], [{"Hf": 0.905, "Ti": 0.095}, "4e", 0, 0, 0.1414], ["O", "4c", 0, 0.5, 0], ["O", "4e", 0, 0, 0.07], ["O", "4e", 0, 0, 0.2118], ["O", "8g", 0, 0.5, 0.1405]], "relaxed_in": "r²SCAN", "starting_structure": "one between the relaxed Sr4Hf3O10 and Sr4Ti3O10, both begun in the structure of Sr4Hf3O10, which is a calculated one from the Materials Cloud three-dimensional crystals database, as copied in the data set Massive Atomic Diversity"}, "values": {"band_gap_eV": 4.75, "band_gap_with_spin_orbit_eV": 4.73, "gap_type": "indirect", "valence_top_at": "zone-boundary point k = (0.5, 0.5, 0)", "conduction_bottom_at": "Γ", "least_direct_gap_eV": 4.96, "bowing_at_this_x_eV": 4.1, "end_members_gaps_in_this_structure_eV": {"Sr4Hf3O10": 5.29, "Sr4Ti3O10": 3.36}, "mixing_energy_meV_per_atom": -8.9, "interaction_parameter_eV_per_shared_site": -0.588, "formation_energy_eV_per_atom": -3.539, "density_g_per_cm3": 6.94, "volume_Å3_per_atom": 14.2, "volume_above_vegards_law_percent": -0.7, "mean_nearest_neighbour_distances_Å": {"Hf–O": 2.07, "Ti–O": 1.98}}, "ground_state": {"method": "r²SCAN", "program": "dft", "energy_above_hull_meV_per_atom": 20}, "notes_on_the_results": {"notes": ["By a learned potential, Sr4Hf3O10 would distort in this structure and gain 16 meV per atom. Its energy and volume leave that out, while the alloy's cell was free to distort, so the mixing energy may be too low, and the departure from Vegard's law may be the distortion's.", "Among measured and predicted phases the hull is of SrHfO3 (Pnma), Sr2TiO4 (I4/mmm) and SrO (Fm-3m), and lies 29 meV per atom below the end members in this structure, from which the mixing energy is taken.", "The structure is the supercell's average, in Sr4Hf3O10's symmetry, and the atoms lie up to 0.45 Å from its sites. A learned potential took the relaxation's first steps, and DFT finished it."], "on_the_method": {"known_error": "In our tests on 35 oxides of early transition metals to which it gave over 4 eV, HSE06's gap was always wider than the measured one, mostly an edge of absorption, by 1.0 eV on average."}}, "run_times": {"this_property": ["r²SCAN single point, 3 runs (17 atoms): from 6 s (25 k-points) to 12 s (49 k-points, spin-polarised) on 4 vCPUs (AMD EPYC), summing to 29 s.", "r²SCAN relaxation (17 atoms, 49 k-points, 4 steps): 10 s on 4 vCPUs (AMD EPYC).", "r²SCAN single point with band energies, 2 runs (17 atoms, 49 k-points): 7 s (bands at 7 k-points) and 12 s (bands at 34 k-points) on 4 vCPUs (AMD EPYC).", "r²SCAN+SOC single point with band energies (17 atoms, 25 k-points, bands at 9 k-points): 7 s on 16 vCPUs (AMD EPYC).", "The learned potential PET-MAD, first guess at the structure, which DFT may not use (17 atoms): 13 s on 4 vCPUs (Intel Xeon).", "r²SCAN single point, 4 runs (17 atoms): from 12 s to 16 s (both of those: 56 k-points) on 4 vCPUs (AMD EPYC), summing to 56 s.", "r²SCAN relaxation (17 atoms, 49 k-points, 4 steps): 10 s on 4 vCPUs (Intel Xeon).", "r²SCAN relaxation (119 atoms, 2×2×2 k-mesh, 7 steps): 3.0 min on 16 vCPUs (AMD EPYC).", "r²SCAN single point with band energies, 4 runs (17 atoms): from 6 s (7 k-points, bands at 2 k-points) to 16 s (49 k-points, bands at 44 k-points) on 4 vCPUs (AMD EPYC), summing to 38 s.", "r²SCAN single point with band energies (119 atoms, 1 k-point, bands at 3 k-points): 32 s on 16 vCPUs (AMD EPYC).", "The learned potential PET-MAD, relaxations of the shaken end members, with the choice of their supercell (119 atoms): 99 s on 4 vCPUs (Intel Xeon).", "HSE06 single point with band energies, 4 runs (17 atoms, bands at 2 k-points): from 12 s (49 k-points) to 24 s (7 k-points) on 16 vCPUs (AMD EPYC), summing to 74 s.", "icet and the learned potential PET-MAD, search for a special quasirandom structure, and its relaxation to start DFT from (119 atoms): 1.8 min on 4 vCPUs (Intel Xeon).", "r²SCAN+SOC single point with band energies, 2 runs (17 atoms, 7 k-points, bands at 2 k-points): 13 to 21 s each on 4 vCPUs (AMD EPYC).", "HSE06 single point with unfolded bands (119 atoms, 1 k-point, bands at 2 k-points): 38 min on 16 vCPUs (AMD EPYC).", "Together these used 12 vCPU-hours.", "Of these, the runs added for a random alloy's supercell (methods run: r²SCAN, a learned potential, HSE06, r²SCAN+SOC) used 12 vCPU-hours.", "A calculation may also rest on runs that weren't added for it.", "Its runs, timed or not, include those on its pure end members."]}}